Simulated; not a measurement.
{"formula": "Cs3KNp2Se6", "space_group": "C2/m", "property": "Bader charges", "method": {"name": "r²SCAN+rVV10, with Bader's analysis of the density", "program": "our DFT code", "known_error": "In our tests on over 100 crystals, our DFT code's and VASP's mean charges of an element differed by 0.01 e in the median, and by about 0.3 e at most, in perchlorates, where our DFT code's match a calculation with all the electrons."}, "notes": ["Sites are numbered by element in the order of the structure's list, and are given only where an element's atoms differ by 0.05 e or more.", "A Bader charge is not an oxidation state: in a salt it's usually smaller, and in an alloy it also counts how the atoms share the space.", "Our own script averages the atoms' charges, and gives any maximum of the density on a bond between two like atoms of a non-metal or metalloid to those atoms.", "The values leave out spin–orbit coupling.", "The remaining notes are on the crystal's structure and ground state.", "A partly filled 5f shell has several states in r²SCAN, and a calculation can end in one that is up to 0.1 eV per atom above the lowest, with another gap and another ranking of the magnetic orders.", "The ground state's moments on neptunium are the spins alone, without the orbital moments that spin–orbit coupling brings. The real moments on neptunium, and their order, may be quite different, or they may vanish.", "r²SCAN puts the filled 5f levels of neptunium too high and the empty ones too low, so the real gap may be much wider than r²SCAN's.", "With spin–orbit coupling a gap in r²SCAN+rVV10 is usually too narrow, so it needn't be nearer the real one than the gap without.", "r²SCAN+rVV10 can choose the wrong magnetic order, or give one to a crystal that really has none."], "caution": "The crystal's structure or ground state is in some doubt; see the notes after the results.", "values": {"mean_charges_e": {"Cs": 0.78, "K": 0.79, "Np": 1.92, "Se": -1.16}, "charges_of_unlike_sites_e": {"Se1": -1.19, "Se2": -1.13, "Se3": -1.15}, "mean_basin_volumes_Å3": {"Cs": 38.9, "K": 21.3, "Np": 21.1, "Se": 39.0}}, "structure": {"cell": {"a": 20.718, "b": 4.337, "c": 9.767, "beta": 109.16}, "sites": [["Cs", "2a", 0, 0, 0], ["Cs", "4i", 0.3483, 0, 0.6705], ["K", "2c", 0, 0, 0.5], ["Np", "4i", 0.33, 0, 0.1676], ["Se", "4i", 0.1728, 0, 0.6421], ["Se", "4i", 0.1821, 0, 0.0433], ["Se", "4i", 0.4664, 0, 0.2433]], "relaxed_in": "r²SCAN+rVV10", "starting_structure": "a calculated one from the Alexandria database"}, "ground_state": {"method": "r²SCAN+rVV10", "program": "our DFT code", "energy_above_hull_meV_per_atom": 3, "magnetic_order": "antiferromagnetic"}, "notes_on_the_results": {"notes": ["The remaining notes are on the crystal's structure and ground state.", "The ground state's band edges weren't searched for again with spin–orbit coupling, so its gap with that may be too wide."]}, "run_times": {"this_property": ["Our DFT code, r²SCAN+rVV10 single point with Bader charges (24 atoms, 60 k-points, spin-polarised): 16 min on 32 vCPUs (Intel Xeon)."]}}